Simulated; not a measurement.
{"formula": "InPoI", "space_group": "P2_1/c", "property": "electric field gradients and quadrupole couplings", "method": {"name": "r²SCAN+rVV10", "program": "dft", "known_error": "In our tests on 74 crystals, 83 quadrupole couplings of various elements lay typically 10% from the measured ones, and within 25% four times in five, though small ones can be far off."}, "notes": ["The gradients are for atoms at rest. Vzz is the tensor's principal value of largest size. A coupling is the size of eQVzz/h, for the isotope's tabulated quadrupole moment Q (Stone, IAEA, INDC(NDS)-0833, 2021).", "Spin–orbit coupling is left out, which can move the gradients at and beside In, Po and I. In our tests it moved some heavy elements' by next to nothing, and Bi's in Bi₂Se₃ by over half.", "We haven't compared a gradient at Po with measurement, so the known error doesn't cover it.", "The remaining notes are on the crystal's structure and ground state.", "Nearly all the compounds of Po from which the hull is built are copies of like elements' compounds, so a missing competing phase is likelier than usual.", "Without spin–orbit coupling, the gap in r²SCAN+rVV10 of a compound of Pb, Bi or Po can be far wider than the real one, as it is in PbTe and Bi₂Te₃.", "With spin–orbit coupling a gap in r²SCAN+rVV10 is usually too narrow, so it needn't be nearer the real one than the gap without."], "structure": {"cell": {"a": 7.982, "b": 7.851, "c": 8.632, "beta": 117.37}, "sites": [["In", "4e", 0.0259, 0.1952, 0.3858], ["Po", "4e", 0.2102, 0.6357, 0.9394], ["I", "4e", 0.3338, 0.1074, 0.097]], "relaxed_in": "r²SCAN+rVV10", "starting_structure": "a guess, made by putting other elements into another crystal's structure, with its cell estimated from like compounds, by learned potentials and a fit to DFT's volumes"}, "values": {"sites": {"In": {"Vzz_1e21_V_per_m2": -5.13, "asymmetry": 0.46, "isotope": "115In", "quadrupole_coupling_size_MHz": 95.8, "highest_NQR_line_MHz": 15.7}, "Po": {"Vzz_1e21_V_per_m2": -26.2, "asymmetry": 0.64}, "I": {"Vzz_1e21_V_per_m2": 46.6, "asymmetry": 0.08, "Vzz_axis": "towards a neighbouring In", "isotope": "127I", "quadrupole_coupling_size_MHz": 775, "highest_NQR_line_MHz": 232}}}, "ground_state": {"method": "r²SCAN+rVV10", "program": "dft", "energy_above_hull_meV_per_atom": 0, "magnetic_order": "none"}, "notes_on_the_results": {"notes": ["Among the atoms of I, Vzz lies along 2 different directions.", "By Löwdin's projections, I's p orbital along the axis of Vzz holds 1.54 electrons, and the two across it 1.89 each on average. These counts move charge from anions to cations, so they compare only between sites with like neighbours, and to about 0.03 electron. In our tests such counts followed large changes of a gradient, but not always those of about 10%."]}, "run_times": {"this_property": ["r²SCAN+rVV10 single point with electric field gradients (12 atoms, 90 k-points): 30 s on 16 vCPUs (Intel Xeon).", "r²SCAN+rVV10 single point (12 atoms, 90 k-points): 15 s on 16 vCPUs (AMD EPYC).", "Together these used 12 vCPU-minutes."]}}